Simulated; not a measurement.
{"formula": "YScPd2", "space_group": "P4/mmm", "property": "plasma frequency and Fermi velocity", "method": {"name": "r²SCAN", "program": "The DFT code and BoltzTraP2 26.3.1", "known_error": "In our tests on 28 metals, its plasma frequencies missed the measured ones by 13% in the median and were mostly too high, most of all in the magnets Fe and FeSn, at 1.7 and 2.6 times the measured."}, "notes": ["BoltzTraP2 interpolated the bands from 612 irreducible k-points. The sums over the Fermi surface are at 300 K, without spin–orbit coupling. The plasma frequency is Drude's, unscreened. All electrons are taken to have one mean free path λ, which isn't calculated. Correlations that make electrons heavier are left out."], "structure": {"cell": {"a": 4.804, "c": 3.41}, "sites": [["Y", "1a", 0, 0, 0], ["Sc", "1c", 0.5, 0.5, 0], ["Pd", "2e", 0, 0.5, 0.5]], "relaxed_in": "r²SCAN", "starting_structure": "a calculated one from the Alexandria database"}, "values": {"plasma_frequency_eV": 6.32, "rms_fermi_velocity_1e5_m_per_s": 7.09, "resistivity_times_mean_free_path_1e-16_ohm_m2": 8.83, "lowest_plasma_frequency_eV": 6.32, "highest_plasma_frequency_eV": 6.34, "resistivity_times_mean_free_path_along_best_axis_1e-16_ohm_m2": 8.67, "resistivity_times_mean_free_path_along_worst_axis_1e-16_ohm_m2": 8.9}, "ground_state": {"method": "r²SCAN", "program": "dft", "energy_above_hull_meV_per_atom": 48, "magnetic_order": "none"}, "notes_on_the_results": {"notes": ["The plasma frequency is 6.32 eV in the ab plane and 6.34 along c, with a root mean square of 6.32. On their own k-mesh, these sums have 0.60 states per eV and atom at the Fermi level.", "The resistivity times λ is 8.90 × 10⁻¹⁶ Ω m² in the ab plane and 8.67 along c, with a harmonic mean of 8.83."]}, "run_times": {"this_property": ["r²SCAN single point with band energies, 5 runs (4 atoms, 512 k-points): from 7 s (bands at 250 k-points) to 15 s (bands at 320 k-points) on 4 vCPUs, summing to 60 s.", "BoltzTraP2, band interpolation and Boltzmann transport, 3 runs (4 atoms, 4 bands): from 10 s (250 irreducible k-points) to 12 s (612 irreducible k-points) on 4 vCPUs (AMD EPYC), summing to 33 s.", "Together these used 6.2 vCPU-minutes."]}}